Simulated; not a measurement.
{"formula": "RbTl2TiI6", "space_group": "P1", "property": "orbital make-up of the electronic states", "method": {"name": "r²SCAN+U+rVV10 (U = 1.4 eV on Ti), with Löwdin's projections of the states", "program": "our DFT code", "known_error": "In our tests on eleven compounds of Cr to Ni, VASP's U, which acts on other orbitals than our DFT code's, gave the d states 1 to 9 points more of the valence edge, in one made the lowest empty state another band's, and moved the d states' centre up by up to 0.4 eV and the anion's p down by up to 0.6 in the five where those were compared, while another choice of orbitals often changes a share by 10 to 60% of itself."}, "notes": ["Our DFT code projects the states on free atoms' orbitals, made orthogonal by Löwdin's method, and our own script averages over energy, so counts and shares are approximate.", "A shell's centre is the mean energy of the middle 80% of its filled states, over all its element's atoms, and its marks are the means around their 10% and 90% points. Its count includes its share of the bonds, so a formally empty shell has one too.", "Energies are from the valence-band top, and states are counted down to −17 eV. A shell may have gaps between its marks, so its centre is a mean and needn't be a level. Weight in a distant band can pull a mark far out, and the centre too.", "The U lowers the filled states of the shell that it acts on and raises the empty ones, so these figures depend on its size.", "The shares of the highest filled and the lowest empty state are means over any states that are degenerate with them. Those within 0.3 eV can differ, since a flatter band nearby can outweigh that state.", "The rest of the states lies in shells that aren't named, such as most elements' outer s, or in no orbital, as between the atoms. Most metals' empty p shells aren't projected on, so their neighbours' counts and shares take in part of that weight.", "These states are calculated without spin–orbit coupling, which would split I 5p, Rb 4p and Tl 6p.", "The remaining notes are on the crystal's structure and ground state.", "In our tests on five chlorides and bromides, the gap in r²SCAN with a U was up to 1.5 eV too narrow.", "r²SCAN+U+rVV10 can choose the wrong magnetic order, or give one to a crystal that really has none.", "A U can give moments to a compound with one d electron that really has none, as it does the metal SrVO₃, and VO₂, whose ions really pair.", "With a U, an order of the d orbitals can distort a crystal far more than it really does."], "caution": "The crystal's structure or ground state is in some doubt; see the notes after the results.", "values": {"filled_shells": {"Rb 4p": {"electrons_per_atom": 6.0, "centre_eV": -10.39, "lower_mark_eV": -10.6, "upper_mark_eV": -10.3}, "Tl 6s": {"electrons_per_atom": 2.0, "centre_eV": -4.18, "lower_mark_eV": -5.0, "upper_mark_eV": -0.6}, "Tl 6p": {"electrons_per_atom": 0.9, "centre_eV": null, "lower_mark_eV": null, "upper_mark_eV": -0.9}, "Ti 3d": {"electrons_per_atom": 2.5, "centre_eV": -1.71, "lower_mark_eV": -3.9, "upper_mark_eV": -0.1}, "I 5p": {"electrons_per_atom": 5.4, "centre_eV": -1.69, "lower_mark_eV": -3.1, "upper_mark_eV": -0.6}}, "shares_within_0.3_eV_of_the_valence_band_top_percent": {"Ti 3d": 48, "I 5p": 44, "Tl 6s": 6, "Tl 6p": 1, "the rest": 1}, "shares_within_0.3_eV_of_the_conduction_band_bottom_percent": {"Ti 3d": 85, "I 5p": 11, "Tl 6p": 2, "the rest": 2}, "shares_of_the_highest_filled_state_percent": {"Ti 3d": 48, "I 5p": 43, "Tl 6s": 7, "the rest": 1}, "shares_of_the_lowest_empty_state_percent": {"Ti 3d": 85, "I 5p": 8, "Tl 6p": 5, "the rest": 2}, "other_spins_edge_below_the_valence_band_top_eV": 0.29, "other_spins_edge_above_the_conduction_band_bottom_eV": 0.7, "top_and_bottom_have_opposite_spins": false}, "structure": {"cell": {"a": 8.455, "b": 8.48, "c": 8.514, "alpha": 60.34, "beta": 60.54, "gamma": 60.29}, "sites": [["Rb", "1a", 0, 0, 0], ["Tl", "1a", 0.28, 0.2807, 0.2781], ["Tl", "1a", 0.8006, 0.7991, 0.8039], ["Ti", "1a", 0.4878, 0.4903, 0.4901], ["I", "1a", 0.14, 0.6777, 0.4041], ["I", "1a", 0.2752, 0.6009, 0.8239], ["I", "1a", 0.4004, 0.1438, 0.6775], ["I", "1a", 0.6018, 0.8198, 0.2806], ["I", "1a", 0.6775, 0.4008, 0.1439], ["I", "1a", 0.8218, 0.277, 0.6014]], "relaxed_in": "r²SCAN+U+rVV10 (U = 1.4 eV on Ti)", "starting_structure": "a calculated one from the Alexandria database"}, "ground_state": {"method": "r²SCAN+U+rVV10", "program": "our DFT code", "energy_above_hull_meV_per_atom": 59, "magnetic_order": "ferromagnetic", "kind_of_order_is_decided_in_this_method": false}, "notes_on_the_results": {"notes": ["Part of Tl 6p lies far down, among the s bands, which pull its lower mark down to −12.0 eV, and can pull its centre too, which comes out at −3.40 eV, so neither is given as a value.", "The highest energy at which Rb 4p holds most of the states is −10.30 eV, and the next band begins 5.15 eV above that.", "The remaining notes are on the crystal's structure and ground state.", "The crystal's structure is within 0.1 Å of space group R3.", "The crystal's relaxation began in space group R3 with 10 atoms in the primitive cell, and didn't keep that symmetry.", "The magnetic order is undecided, since the lowest states are too close to rank with confidence. The spins lie 8.5 Å or more apart and hardly couple, so they would be paramagnetic at all but the lowest temperatures.", "The gap depends on the order: in r²SCAN+U+rVV10 and on the same k-points, another state, with opposed spins and no net moment, has a gap that is 0.13 eV wider.", "The electrons with a U may settle in several states, and this is the lowest that a search found in this cell."]}, "run_times": {"this_property": ["Our DFT code, r²SCAN+U+rVV10 single point with density of states (10 atoms, 4×4×4 k-mesh, 8×8×8 k-mesh for the density of states, spin-polarised): 6.7 min on 16 vCPUs (Intel Xeon)."]}}